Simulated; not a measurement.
{"formula": "C4H5ErN2O7S", "space_group": "P2_1/c", "property": "band gap", "method": {"name": "HSE06, without phonons or spin–orbit coupling", "program": "our DFT code", "known_error": "In our tests on crystals other than halides to which it gave 4 to 6 eV, HSE06 missed 14 measured band gaps by 0.4 eV on average, nearly always too narrow, and 28 edges of absorption by as much, either way."}, "notes": ["Real 4f levels can lie within the gap, and absorb light below it.", "Coordinates of k are in the reciprocal axes of the conventional cell.", "The remaining notes are on the crystal's structure and ground state.", "Er is calculated as trivalent, with its 4f electrons held in the core, so their moment and levels are left out. Its PAW file is pslibrary's, regenerated with an added f projector that was set by agreement with VASP."], "values": {"band_gap_eV": 4.8, "gap_type": "direct", "valence_top_at": "Γ", "conduction_bottom_at": "Γ", "least_direct_gap_eV": 4.8}, "structure": {"cell": {"a": 11.023, "b": 6.361, "c": 11.926, "beta": 107.62}, "sites": [["Er", "4e", 0.1593, 0.1363, 0.1053], ["C", "4e", 0.2728, 0.2241, 0.8905], ["C", "4e", 0.3878, 0.2344, 0.9917], ["C", "4e", 0.4869, 0.2292, 0.1774], ["C", "4e", 0.4855, 0.7382, 0.9969], ["O", "4e", 0.043, 0.0234, 0.2235], ["O", "4e", 0.0494, 0.679, 0.5096], ["O", "4e", 0.1329, 0.012, 0.6004], ["O", "4e", 0.174, 0.1564, 0.9133], ["O", "4e", 0.1997, 0.6238, 0.9387], ["O", "4e", 0.2613, 0.6946, 0.6279], ["O", "4e", 0.2773, 0.2185, 0.2912], ["N", "4e", 0.3725, 0.214, 0.1014], ["N", "4e", 0.425, 0.7434, 0.8792], ["H", "4e", 0.0355, 0.0576, 0.8114], ["H", "4e", 0.0831, 0.5258, 0.8037], ["H", "4e", 0.3302, 0.7236, 0.8414], ["H", "4e", 0.4324, 0.7197, 0.0584], ["H", "4e", 0.4904, 0.7228, 0.2286], ["S", "4e", 0.1624, 0.6768, 0.0423]], "relaxed_in": "r²SCAN+rVV10", "starting_structure": "a measured one from the Crystallography Open Database"}, "ground_state": {"method": "r²SCAN+rVV10", "program": "our DFT code", "energy_above_hull_meV_per_atom": 89, "band_gap_eV": 3.94, "magnetic_order_without_4f_moments": "none"}, "notes_on_the_results": {"notes": ["The valence bands are as high at the zone-boundary point k = (0.5, 0, 0), to within 0.01 eV."]}, "run_times": {"this_property": ["Our DFT code, HSE06 single point with band energies (80 atoms, 9 k-points, bands at 7 k-points): 7.0 min on 32 vCPUs (AMD EPYC)."]}}